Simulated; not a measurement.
{"formula": "La2MnN3", "space_group": "P1", "property": "relaxed structure and formation energy", "method": {"name": "r²SCAN", "program": "dft", "known_error": "On magnetic metals in our tests, it missed measured formation enthalpies by 0.08 eV per atom and volumes by 2% on average. Its competing phases and elements may have used any of our builds. Put on one zero, their energies agreed within 0.13 meV per atom in nine of ten, but about one magnetic run in fifty ended in another state."}, "notes": ["A learned potential took the relaxation's first steps, and DFT finished it. No distortion of lower symmetry was looked for, except any that an order of spins or orbitals brings, so the crystal may be unstable against one.", "The hull is built from a list of measured and predicted phases of these elements, in the same method. Most of those were relaxed by a learned potential and then loosely by DFT, which in a few left the potential's cell as it was.", "In our tests the cohesive energies of 22 transition metals missed by 0.4 eV per atom on average, and a compound carries its elements' errors in proportion.", "The states at the Fermi level are averaged over about 0.1 eV.", "A label such as La1 counts that element's sites, in the structure's order.", "r²SCAN can give a metal moments that are too large, or that the real one lacks, and can choose the wrong order."], "structure": {"cell": {"a": 5.51, "b": 6.171, "c": 12.059, "alpha": 88.31, "beta": 86.34, "gamma": 63.71}, "sites": [["La", "1a", 0, 0, 0], ["La", "1a", 0.0623, 0.8098, 0.3008], ["La", "1a", 0.1856, 0.6155, 0.7128], ["La", "1a", 0.3832, 0.1917, 0.226], ["La", "1a", 0.484, 0.9992, 0.7918], ["La", "1a", 0.6062, 0.8147, 0.4956], ["La", "1a", 0.68, 0.6153, 0.0796], ["La", "1a", 0.9131, 0.1953, 0.5685], ["Mn", "1a", 0.302, 0.3992, 0.981], ["Mn", "1a", 0.3356, 0.41, 0.475], ["Mn", "1a", 0.7536, 0.4052, 0.3179], ["Mn", "1a", 0.7784, 0.3985, 0.8127], ["N", "1a", 0.0297, 0.4157, 0.3971], ["N", "1a", 0.0353, 0.4075, 0.8997], ["N", "1a", 0.1741, 0.7652, 0.5192], ["N", "1a", 0.175, 0.6008, 0.1058], ["N", "1a", 0.3822, 0.2104, 0.6165], ["N", "1a", 0.4509, 0.5723, 0.8973], ["N", "1a", 0.5032, 0.0676, 0.0135], ["N", "1a", 0.5615, 0.757, 0.2723], ["N", "1a", 0.6671, 0.1655, 0.3951], ["N", "1a", 0.707, 0.6065, 0.687], ["N", "1a", 0.8755, 0.2167, 0.1789], ["N", "1a", 0.916, 0.0597, 0.7835]], "relaxed_in": "r²SCAN", "before_relaxation": {"source": "a calculated one from the Alexandria database", "space_group": "C2/c", "cell": {"a": 5.363, "b": 11.073, "c": 12.012, "beta": 93.76}, "sites": [["La", "8f", 0.2277, 0.2015, 0.3506], ["La", "8f", 0.2396, 0.1056, 0.9306], ["Mn", "8f", 0.2176, 0.4999, 0.3246], ["N", "4e", 0, 0.3853, 0.25], ["N", "4e", 0, 0.9984, 0.25], ["N", "8f", 0.2038, 0.3309, 0.8679], ["N", "8f", 0.2445, 0.094, 0.5414]]}}, "values": {"formation_energy_eV_per_atom": -1.267, "energy_above_hull_meV_per_atom": 9, "cohesive_energy_eV_per_atom": 5.51, "band_gap_eV": 0.0, "states_at_fermi_level_per_eV_per_atom": 0.12, "unenhanced_sommerfeld_coefficient_mJ_per_K2_per_mol_of_atoms": 0.28, "density_g_per_cm3": 6.79, "volume_Å3_per_atom": 15.29, "magnetic_order": "ferrimagnetic", "kind_of_order_is_decided_in_this_method": true, "net_moment_μB_per_formula_unit": 1.5, "dimensions_of_bonding": 3, "is_polar": true, "nearest_neighbours_Å": {"Mn–N": 1.8, "La–N": 2.41}, "neighbours": {"La1, La2 and La6": "7 N at 2.47 to 3.04 Å, 4 Mn at 3.09 to 3.67 Å and 9 La at 3.32 to 4.07 Å", "La3, La4, La7 and La8": "7 N at 2.45 to 2.91 Å, 4 Mn at 3.08 to 3.45 Å and 9 La at 3.54 to 4.07 Å", "La5": "7 N at 2.41 to 2.99 Å, 4 Mn at 3.19 to 3.56 Å and 9 La at 3.54 to 4.07 Å", "Mn1": "4 N at 1.80 to 1.89 Å, 8 La at 3.16 to 3.55 Å and 1 Mn at 3.21 Å [MnN₄ tetrahedron, angles 98 to 122°]", "Mn2": "4 N (1 at 1.97, 1 at 1.99 and 2 at 2.04 Å), 1 Mn at 2.88 Å and 7 La at 3.08 to 3.45 Å", "Mn3": "4 N at 1.87 to 2.03 Å, 1 Mn at 2.88 Å and 8 La at 3.09 to 3.59 Å", "Mn4": "4 N at 1.84 to 1.92 Å, 8 La at 3.15 to 3.56 Å and 1 Mn at 3.21 Å [MnN₄ tetrahedron, angles 99 to 122°]", "N1 and N2": "2 Mn at 1.80 to 1.97 Å (176 to 177° apart) and 4 La at 2.64 to 2.90 Å", "N3, N4, N5, N7, N8, N10, N11 and N12": "1 Mn at 1.87 to 2.04 Å and 5 La at 2.41 to 3.04 Å", "N6": "2 Mn at 1.86 and 1.89 Å (118° apart) and 4 La (2 at 2.68, 1 at 2.94 and 1 at 2.96 Å)", "N9": "2 Mn at 1.94 and 1.99 Å (94° apart) and 4 La at 2.54 to 2.62 Å"}, "lowest_mixture_of_other_formulas": [{"formula": "LaMnN2", "space_group": "Pmmn", "share_of_atoms": 0.667, "formation_energy_eV_per_atom": -1.147, "structure_is_from": "our own calculations"}, {"formula": "LaN", "space_group": "I4mm", "share_of_atoms": 0.333, "formation_energy_eV_per_atom": -1.531, "structure_is_from": "our own calculations"}], "energy_above_that_mixture_meV_per_atom": 8}, "notes_on_the_results": {"notes": ["The crystal's relaxation began in space group C2/c with 24 atoms in the primitive cell, and didn't keep that symmetry.", "Through its 7 N, each La shares faces with 1 to 2 La, edges with 7 to 8 La and 3 to 4 Mn, and corners with 5 to 7 La and 1 to 3 Mn. Through its 4 N, each Mn shares edges with 7 La, and corners with 4 La and 2 Mn (Mn–N–Mn 94 to 177°).", "The formation energy is relative to double hcp La, antiferromagnetic δ-Mn (lower in r²SCAN than its usual form) and N₂ molecules.", "The crystal lies 9 meV per atom above another structure of this formula, one built by analogy with a form of Ce₂MnN₃, in space group Immm. That structure has a formation energy of −1.276 eV per atom and 15.2 Å³ per atom, and is listed with 6 atoms in its primitive cell. On its own mesh of k-points, that structure's gap is 0.2 eV in r²SCAN (a full calculation may find another magnetic order, and a gap that differs by about 1 eV).", "The LaN in the mixture lies 12 meV per atom below a measured form, which is in space group Fm-3m (COD 1537959).", "Against the structure on which the magnetic orders were first compared, the lowest one's relaxation shifts atoms by up to 0.20 Å."]}, "run_times": {"relaxation_and_ground_state": ["The learned potential PET-OMat, first guess at the structure, which DFT may not use (24 atoms): 9 s on 4 vCPUs (AMD EPYC).", "r²SCAN single point, 9 runs (spin-polarised): from 20 s (24 atoms, 30 k-points) to 6.7 min (24 atoms, 240 k-points) on 4 vCPUs, summing to 25 min.", "r²SCAN single point, 17 runs: from 14 s (24 atoms, 147 k-points, light settings) to 3.0 min (24 atoms, 240 k-points, spin-polarised) on 16 vCPUs, summing to 14 min.", "r²SCAN single point, 4 runs (spin-polarised): from 4 s (48 atoms, 64 k-points, light settings) to 5 s (48 atoms, 120 k-points) on one H100 GPU, summing to 18 s.", "r²SCAN relaxation, 4 runs: from 27 s (24 atoms, 120 k-points, 5 steps) to 6.9 min (24 atoms, 147 k-points, spin-polarised, 11 steps) on 16 vCPUs (AMD EPYC), summing to 10 min.", "r²SCAN relaxation, 5 runs (spin-polarised): from 6 s (24 atoms, 147 k-points, 4 steps) to 10 s (48 atoms, 60 k-points, 12 steps) on one H100 GPU, summing to 37 s.", "r²SCAN relaxation (24 atoms, 147 k-points, 13 steps): 6.8 min on 4 vCPUs (Intel Xeon Platinum 8124M).", "r²SCAN single point with band energies, 2 runs (24 atoms, 240 k-points, spin-polarised): 3.0 min (bands at 37 k-points) and 6.4 min (bands at 358 k-points) on 16 vCPUs (AMD EPYC).", "Together these used 11 vCPU-hours and 55 s of an H100."]}}